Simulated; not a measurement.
{"material": "P4/mmm FeNi(100) on R32 Ni₃Se₂(01-12)", "family": "joints between two conductors", "design": {"substrate": "Ni3Se2", "film": "FeNi", "fit": 1}, "method": "One abrupt interface between two stoichiometric slabs in vacuum, at 0 K, with the film strained to the substrate. Indices are on the axes of each space group's standard setting. Each crystal was relaxed beforehand in r²SCAN+rVV10 in VASP. The learned potential PET-MAD ranked its faces and endings, and with D3 chose the arrangement, and but for magnetic metals and some other magnets set the film's thinning and inner displacements and each slab's far face, which DFT holds as they are. r²SCAN+rVV10 in our DFT code (PAW, 480 eV, dipole correction) relaxed up to 6 Å on each side of the interface, and the same atoms of each slab alone, for up to three pairs of endings. The values are those of the pair with the highest work of separation less the cost of its two cuts, which is the potential's less what the bare slabs gain in DFT.", "check_against_measurements": {"summary": "The works were compared with published values for 30 pairs. The 6 pairs of solid elements, whose values rest on estimated surface energies, were 0.27 J/m² off (root mean square), but the 24 of a metal on a carbide, nitride or boride, mostly measured as liquid drops and then raised by 28% (the median by which the solid metals' calculated surface energies exceed their liquids' measured surface tensions), were 1.3 J/m² too high on average, and their differences hardly beat predicting none (1.15 against 1.26 J/m²). The work functions of 41 faces, nearly all of elements, were 0.31 eV off, and 0.11 eV too low on average. Works between other compounds, and the distance, are unchecked. About a fifth of the library was added after this comparison: most of its magnets, ordered alloys and semimetals, every crystal of over 24 atoms, and those with Pr, Nd or a noble gas.", "properties": {"work of separation": {"bar": "missed, with an error in a change of 1.18 J/m², against a bar of 0.45 and 1.44 for predicting no change", "least_change_taken_as_resolved": "1.45 J/m²"}, "contact potential": {"bar": "missed, with an error in a change of 0.41 eV, against a bar of 0.30 and 0.82 for predicting no change", "least_change_taken_as_resolved": "0.45 eV"}}}, "warnings": ["r²SCAN often makes a magnetic metal's moments too large, as it may FeNi's.", "Nothing tests how far the two crystals would react in time, or whether this interface could be grown. Other faces, endings or oxygen contents can give very different values."], "caution": "Some of these results are doubtful; see the notes after them.", "substrate": {"formula": "Ni3Se2", "space_group": "R32", "lattice_lengths_A": [5.96, 5.96, 7.173], "face": "(01-12)", "cells_in_the_ending": 1, "outer_planes_before_relaxing": "Se, Ni at 0.8 Å, Ni at 1.5 Å, Ni at 2.3 Å (the cut goes through a plane of Se₂, and leaves it partly filled, with Se)", "on_the_relaxed_bare_face": "each element's outermost atom lies at a depth of 0.0 Å for Se and 0.8 Å for Ni", "bare_work_function_eV": 4.9}, "film": {"formula": "FeNi", "space_group": "P4/mmm", "lattice_lengths_A": [2.498, 2.498, 3.536], "face": "(100)", "cells_in_the_ending": 1, "outer_planes_before_relaxing": "Fe, Ni at 1.2 Å, Fe at 2.5 Å", "on_the_relaxed_bare_face": "each element's outermost atom lies at a depth of 0.0 Å for Fe and 1.2 Å for Ni", "note": "The lattice lengths are the unstrained crystal's, and the bare levels the strained film's.", "bare_work_function_eV": 3.94}, "fit": "3 cells of FeNi(100) on 1 of Ni₃Se₂(01-12), with [011] along [01-1-1], in 25.0 Å² and 50 atoms; the film is strained by −2.6% and −3.2% in the plane and +3.2% along its normal", "values": {"work_of_separation_J_per_m2": 3.11, "shortest_distance_across_A": 2.41, "contact_potential_eV": -0.96}, "standard_errors": {}, "definitions": {"work_of_separation_J_per_m2": "The energy to part the interface into two relaxed slabs, with the film still strained.", "shortest_distance_across_A": "The shortest distance between an atom of the substrate and one of the film.", "contact_potential_eV": "The film's work function less the substrate's, on the bare faces that join."}, "search": ["the learned potential PET-MAD, with D3's dispersion, relaxed 32 placings of 2 pairs of endings, and has a work of separation of 4.36 J/m² for this one", "Ni₃Se₂ ends, before relaxing and in one cell of its face, in Se, Ni at 0.8 Å, Ni at 1.5 Å, Ni at 2.3 Å (the cut goes through a plane of Se₂, and leaves it partly filled, with Se)", "FeNi ends, before relaxing and in one cell of its face, in Fe, Ni at 1.2 Å, Fe at 2.5 Å", "FeNi's (100) is (110) on the fcc-like axes that are often used for it", "the potential has no spin, and was given Cr in place of Fe", "in the search, magnetic FeNi kept its bulk's structure throughout"], "other_endings": ["in the same DFT with FeNi ending in Ni, Fe at 1.2 Å, Ni at 2.5 Å, which ranks 0.15 J/m² behind: contact potential −0.39 eV and work of separation 2.99 J/m², with a bare work function of 4.51 eV for FeNi and Ni–Se nearest across (its joined cell's furthest atom, of Ni, moved 1.90 Å; less sure, for a rearranged joined cell)"], "bonding": "shortest distance across 2.41 Å (Fe–Ni, the film's atom first); contacts within 1.17 times their covalent radii and 0.7 Å of both atoms' shortest: Fe–Ni 36.0 per nm² at 2.41–2.73 Å, Fe–Se 16.0 per nm² at 2.45–2.55 Å, Ni–Se 4.0 per nm² at 2.58 Å, Ni–Ni 8.0 per nm² at 2.61–2.62 Å", "magnetism": ["bulk FeNi is ferromagnetic, with 2.9 µB on Fe and 0.7 µB on Ni and 3.5 µB for each formula unit, which came lowest from 10 collinear starts in VASP's r²SCAN before it was relaxed, by 135 meV for each magnetic atom; longer and non-collinear orders weren't tried, and the real crystal's may differ", "in our DFT code's spheres, which differ from VASP's, its magnetic atoms nearest the interface have 2.9 to 3.0 µB on Fe, against 3.1 µB on Fe at the bare face; inside the slab they have 0.8 µB on Ni and 2.8 µB on Fe", "with spins started as in the bulk, the joined cell has 55.4 µB, and its parts 54.5"], "moments_of_the_structures_atoms_bohr_magnetons": [0.0, 0.03, 0.06, 0.01, 0.0, 0.0, 0.01, -0.03, 0.03, -0.0, -0.0, -0.09, -0.03, -0.05, 0.02, 0.01, 0.21, 0.79, 0.79, 0.06, 0.9, 2.98, 0.82, 2.9, 0.79, 2.85, 0.79, 2.86, 0.83, 2.88, 0.9, 2.98, 0.82, 2.89, 0.79, 2.85, 0.79, 2.9, 0.78, 3.0, 0.9, 2.98, 0.82, 2.89, 0.79, 2.85, 0.79, 2.9, 0.82, 2.93], "structure": {"cell_A": [[4.19, 0.0, 0.0], [0.0, 5.96, 0.0], [0.0, 0.0, 38.4]], "symbols": "Se Ni Ni Ni Se Se Ni Ni Ni Se Se Ni Ni Ni Se Se Ni Ni Ni Se Ni Fe Ni Fe Ni Fe Ni Fe Ni Fe Ni Fe Ni Fe Ni Fe Ni Fe Ni Fe Ni Fe Ni Fe Ni Fe Ni Fe Ni Fe", "substrate_atoms": 20, "positions_from_the_learned_potential_A": [[0.77, 2.92, 7.13], [2.86, 3.39, 7.95], [4.18, 1.53, 8.8], [0.85, 3.78, 9.36], [1.01, 5.95, 10.04], [2.95, 2.99, 10.2], [3.07, 0.75, 10.86], [4.09, 4.49, 11.58], [0.96, 0.74, 12.31], [1.01, 2.98, 13.01], [3.03, 0.0, 13.12], [3.09, 3.72, 13.79], [4.15, 1.5, 14.53], [0.98, 3.75, 15.31], [0.95, 0.04, 16.0], [3.11, 2.91, 16.03], [3.07, 0.74, 16.95], [3.77, 2.72, 18.37], [1.01, 0.77, 18.38], [2.48, 4.75, 18.37], [1.04, 0.73, 31.27], [0.35, 4.7, 29.98], [1.04, 0.73, 28.69], [0.35, 4.7, 27.4], [1.04, 0.73, 26.12], [0.35, 4.7, 24.83], [1.04, 0.73, 23.54], [0.35, 4.7, 22.25], [1.04, 0.73, 20.96], [0.35, 4.7, 19.67], [2.44, 4.7, 31.27], [1.74, 2.72, 29.98], [2.44, 4.7, 28.69], [1.74, 2.72, 27.4], [2.44, 4.7, 26.12], [1.74, 2.72, 24.83], [2.44, 4.7, 23.54], [1.74, 2.72, 22.25], [2.44, 4.7, 20.96], [1.74, 2.72, 19.67], [3.84, 2.72, 31.27], [3.14, 0.73, 29.98], [3.84, 2.72, 28.69], [3.14, 0.73, 27.4], [3.84, 2.72, 26.12], [3.14, 0.73, 24.83], [3.84, 2.72, 23.54], [3.14, 0.73, 22.25], [3.84, 2.72, 20.96], [3.14, 0.73, 19.67]], "relaxed_positions_A": [[0.77, 2.92, 7.13], [2.86, 3.39, 7.95], [4.18, 1.53, 8.8], [0.85, 3.78, 9.36], [1.01, 5.95, 10.04], [2.95, 2.99, 10.2], [3.07, 0.75, 10.86], [4.09, 4.49, 11.58], [0.96, 0.74, 12.31], [1.01, 2.98, 13.01], [3.03, 0.0, 13.12], [3.1, 3.73, 13.81], [4.16, 1.5, 14.5], [0.98, 3.71, 15.31], [0.95, 0.02, 15.98], [3.11, 2.86, 16.02], [3.08, 0.7, 16.94], [3.77, 2.72, 18.36], [1.02, 0.74, 18.37], [2.48, 4.74, 18.44], [1.04, 0.73, 31.25], [0.34, 4.7, 29.96], [1.04, 0.73, 28.67], [0.34, 4.7, 27.38], [1.04, 0.73, 26.09], [0.34, 4.7, 24.83], [1.04, 0.73, 23.54], [0.34, 4.7, 22.3], [1.04, 0.74, 20.98], [0.35, 4.7, 19.75], [2.43, 4.7, 31.25], [1.74, 2.71, 29.96], [2.43, 4.7, 28.67], [1.74, 2.71, 27.38], [2.43, 4.7, 26.09], [1.73, 2.72, 24.83], [2.43, 4.7, 23.55], [1.72, 2.72, 22.28], [2.43, 4.7, 21.02], [1.67, 2.67, 19.68], [3.83, 2.71, 31.25], [3.13, 0.73, 29.96], [3.83, 2.71, 28.67], [3.13, 0.73, 27.38], [3.83, 2.71, 26.09], [3.14, 0.73, 24.83], [3.82, 2.71, 23.54], [3.14, 0.73, 22.28], [3.81, 2.71, 20.97], [3.16, 0.78, 19.67]], "largest_force_eV_per_A": 0.065}, "notes_on_the_results": {"warnings": ["The joined cell has rearranged, moving an atom of Ni in Ni₃Se₂ by 2.0 Å, and another search could end elsewhere."]}, "run_times": ["structure search with the learned potential PET-MAD and D3 (50 atoms): 109 s on 16 vCPUs (Intel Xeon).", "r²SCAN+rVV10 relaxation of a slab in our DFT code, 5 runs (20 to 50 atoms): 60 to 696 s each on 16 vCPUs (AMD EPYC, Intel Xeon).", "r²SCAN+rVV10 single point of a slab in our DFT code, 5 runs (20 to 50 atoms): 49 to 497 s each on 16 vCPUs (AMD EPYC, Intel Xeon)."]}